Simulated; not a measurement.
{"formula": "Ti4PtN2", "space_group": "Cmcm", "property": "orbital make-up of the electronic states", "method": {"name": "r²SCAN, with Löwdin's projections of the states", "program": "our DFT code", "known_error": "In our tests on 61 crystals, our DFT code and VASP agreed within 0.05 eV on a centre and 1 point on a share nine times in ten, but another choice of orbitals often changes a share by 10 to 60% of itself, and typically moves a centre by 0.1 eV, or by 0.3 for an early metal's d and 0.7 for a metal's p."}, "notes": ["Our DFT code projects the states on free atoms' orbitals, made orthogonal by Löwdin's method, and our own script averages over energy, so counts and shares are approximate.", "A shell's centre is the mean energy of the middle 80% of its filled states, over all its element's atoms, and its marks are the means around their 10% and 90% points. Its count includes its share of the bonds, so a formally empty shell has one too.", "What a shell has below the lowest energy that is counted, as in the 2s bands of N, O and F, is left out, so its count can be short.", "Energies are from the Fermi level, and states are counted down to −12 eV. A shell may have gaps between its marks, so its centre is a mean and needn't be a level. Weight in a distant band can pull a mark far out, and the centre too.", "Densities of states are of both spins, and are converged to about 5%, except beside narrow peaks and in dips. Those at the Fermi level are averaged over about 0.1 eV, so beside a steep edge they take in its tail.", "The rest of the states lies in shells that aren't named, such as most elements' outer s, or in no orbital, as between the atoms. Most metals' empty p shells aren't projected on, so their neighbours' counts and shares take in part of that weight.", "These states are calculated without spin–orbit coupling, which would split Pt 5d."], "structure": {"cell": {"a": 3.072, "b": 10.404, "c": 10.959}, "sites": [["Ti", "4a", 0, 0, 0], ["Ti", "4c", 0, 0.4138, 0.25], ["Ti", "8f", 0, 0.2605, 0.6038], ["Pt", "4c", 0, 0.1082, 0.25], ["N", "8f", 0, 0.3663, 0.0591]], "relaxed_in": "r²SCAN", "starting_structure": "a calculated one from the Alexandria database"}, "values": {"filled_shells": {"Ti 3d": {"electrons_per_atom": 2.7, "centre_eV": -2.64, "lower_mark_eV": -5.8, "upper_mark_eV": -0.4}, "Pt 5d": {"electrons_per_atom": 8.8, "centre_eV": -4.36, "lower_mark_eV": -5.5, "upper_mark_eV": -2.9}, "N 2p": {"electrons_per_atom": 4.2, "centre_eV": -5.21, "lower_mark_eV": -6.5, "upper_mark_eV": -3.8}}, "states_at_the_fermi_level_per_eV_per_atom": 0.55, "mean_states_per_eV_per_atom_in_ranges_from_the_fermi_level": {"−1.5 to 0 eV": 0.65, "−0.3 to 0 eV": 0.48, "0 to 0.3 eV": 0.62, "0 to 1.5 eV": 0.71}, "shares_at_the_fermi_level_percent": {"Ti 3d": 79, "Pt 5d": 10, "N 2p": 3, "the rest": 8}, "states_at_the_fermi_level_per_eV_per_atom_of_its_element": {"Ti 3d": 0.76, "Pt 5d": 0.4, "N 2p": 0.067}}, "ground_state": {"method": "r²SCAN", "program": "our DFT code", "energy_above_hull_meV_per_atom": 50, "magnetic_order": "none"}, "notes_on_the_results": {"notes": ["Within 1.5 eV of the Fermi level the density of states, per eV and atom and averaged over about 0.1 eV, is highest (1.10) at +1.40 eV. Within 1.5 eV of the Fermi level it is lowest (0.44) at −0.75 eV."]}, "run_times": {"this_property": ["Our DFT code, r²SCAN single point with density of states (14 atoms, 576 k-points, 2,904-point k-mesh for the density of states): 60 s on 16 vCPUs (AMD EPYC)."]}}